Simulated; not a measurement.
{"material": "amorphous In₃₈Sn₃₆Zn₂₆ oxide", "nominal_atomic_percent": {"In": 14.9, "O": 60.78, "Sn": 14.12, "Zn": 10.2}, "how_its_cells_were_made": "The learned potential PET-MAD-S 1.6 cooled 6 melts of about 99 atoms (starting temperature 3400 to 3900 K) at 75 to 86 K/ps, with its pressure corrected to DFT's, to 45% of their starting temperature, and then to 300 K in a few ps. VASP, in r²SCAN+rVV10 without spin, then relaxed each glass's atoms and volume at 0 K. Springs kept the hot anions from pairing. So fast a quench leaves more disorder than a real glass has, and the composition may really crystallise or unmix.", "cell": "Number 4 of 6. One cell's values scatter about the glass's.", "atoms_in_the_cell": {"In": 14, "O": 59, "Sn": 14, "Zn": 10}, "structure": {"method": "A learned potential's quench, last relaxed in r²SCAN+rVV10 by our DFT code.", "cubic_cell_side_angstrom": 10.75, "positions_angstrom": {"In": [[9.23, 5.49, 9.92], [0.02, 8.81, 3.01], [6.58, 6.99, 7.69], [1.14, 7.32, 10.36], [0.04, 10.4, 0.18], [10.56, 2.42, 8.54], [2.1, 0.05, 8.24], [4.93, 8.99, 9.74], [0.1, 5.78, 6.89], [5.19, 10.23, 6.55], [10.59, 0.43, 5.76], [5.04, 1.42, 3.83], [6.59, 4.77, 4.84], [2.04, 3.0, 5.61]], "O": [[8.19, 6.3, 1.02], [7.78, 9.0, 2.5], [9.21, 2.13, 5.76], [8.71, 1.63, 9.4], [4.78, 8.32, 2.76], [4.12, 10.18, 0.65], [3.91, 9.95, 8.19], [0.15, 4.26, 2.76], [7.78, 5.92, 6.32], [0.35, 4.24, 5.51], [6.58, 6.66, 3.87], [1.16, 1.67, 7.03], [10.4, 8.46, 0.96], [6.32, 8.1, 0.33], [9.92, 7.61, 6.33], [4.82, 7.11, 8.8], [9.27, 10.47, 7.29], [7.35, 5.47, 9.05], [9.7, 4.29, 8.09], [5.66, 3.42, 3.55], [6.24, 0.67, 2.09], [1.12, 3.65, 9.63], [10.43, 6.84, 8.81], [8.62, 2.09, 2.85], [1.06, 9.66, 6.65], [2.97, 2.92, 3.75], [0.8, 0.92, 9.56], [6.5, 3.4, 6.5], [2.83, 7.81, 0.73], [1.03, 9.11, 9.27], [2.05, 6.63, 6.68], [1.92, 8.35, 3.72], [6.7, 0.35, 4.73], [6.43, 1.05, 7.58], [3.29, 3.88, 6.99], [0.71, 1.71, 4.24], [8.9, 9.19, 9.52], [8.95, 0.24, 1.08], [3.42, 0.12, 3.44], [4.27, 1.41, 6.03], [0.1, 5.81, 0.67], [4.0, 1.87, 9.33], [4.14, 8.71, 5.57], [6.66, 9.08, 7.68], [5.08, 6.12, 6.23], [3.71, 5.68, 3.7], [9.38, 3.76, 0.47], [6.33, 10.68, 10.09], [5.23, 5.32, 1.14], [0.78, 1.98, 1.33], [3.91, 2.18, 1.59], [1.37, 10.3, 1.9], [9.7, 10.2, 4.13], [8.52, 4.64, 3.87], [9.84, 7.08, 3.6], [2.56, 5.9, 9.44], [2.72, 4.47, 1.0], [6.52, 2.75, 0.21], [4.82, 4.31, 8.85]], "Sn": [[3.06, 9.18, 2.22], [8.35, 2.09, 0.68], [4.69, 7.19, 4.45], [4.88, 2.62, 7.58], [8.08, 0.12, 3.1], [4.08, 4.15, 2.49], [7.76, 10.66, 8.68], [0.78, 3.87, 0.82], [9.9, 3.15, 4.17], [9.5, 5.64, 2.34], [3.61, 5.83, 7.7], [10.26, 8.77, 7.94], [5.09, 1.24, 0.28], [2.06, 1.4, 2.67]], "Zn": [[3.04, 3.65, 9.74], [6.01, 9.48, 1.72], [6.13, 4.58, 10.29], [8.37, 8.45, 0.6], [8.56, 7.09, 4.99], [7.42, 1.64, 6.01], [3.76, 6.21, 0.22], [2.14, 8.35, 5.68], [7.9, 4.28, 7.49], [6.4, 6.79, 1.83]]}}, "density": {"method": "The volume that VASP's r²SCAN+rVV10 gave after the learned potential's quench.", "known_error": "It was 4% from the measured density (root mean square) in 45 oxide glasses and dense films.", "g_per_cm3": 6.51}, "thermal_conductivity": {"method": "Calculated by the harmonic theory of Allen and Feldman, in r²SCAN+rVV10 without spin, by our plane-wave PAW DFT code. That relaxed the cell's atoms again at its volume, to 0.003 eV/Å, and found its force constants by perturbation theory, at 500 eV and Γ. They were interpolated to 4×4×4 wavevectors, with the long-ranged forces of the Born charges. A mode's diffusivity sums its couplings to the others by the heat flux, and we gave that sum's delta function a Gaussian's standard deviation of 1 meV, which is four spacings of the lower half of the modes. The modes have Bose–Einstein statistics, and the structure is frozen at every temperature. Anharmonicity, the long free paths of sound waves, any electrons' heat and a film's interfaces are left out.", "known_error": "It usually reads low, and it failed its check on films. For about 55 bulk oxide glasses at room temperature, it gave a median 0.8 of the measured value, and 0.65 to 1.1 for eight in ten. About a quarter of those were measured as diffusivities, which we multiplied by our own heat capacities. For 19 oxide and nitride films the median was 0.8 too, but that range was 0.5 to 1.6, and it predicted the changes between one laboratory's films no better than assuming none. In–Zn and In–Ga–Zn oxides read 0.45 to 0.75, and no oxide of Hf or Zr could be checked. Other temperatures are nearly unchecked, and the cold values can be much lower still, as Si₃N₄'s was at 100 K.", "at_300_k_w_per_m_k": 0.802, "along_x_y_and_z_at_300_k_w_per_m_k": [0.755, 0.848, 0.802], "by_temperature_w_per_m_k": {"100 K": 0.446, "150 K": 0.589, "200 K": 0.687, "250 K": 0.755, "300 K": 0.802, "400 K": 0.858, "500 K": 0.889, "600 K": 0.907}}, "dielectric_response": {"method": "Perturbation theory in r²SCAN+rVV10 by our DFT code, on a shifted 2×2×2 mesh, with the ions' part from the harmonic modes at Γ. One soft mode can dominate that part in a cell.", "known_error": "These weren't themselves checked against measurements. In 356 oxide cells both constants were a median 2% above those of a method in VASP, whose static constant erred by about 25% against measured oxides. That one was 1.6 to 1.8 times too high for five of nine films with much La or Zr, and only 0.4 to 0.6 of the four highest measured constants, those of Nb₂O₅, SrTa₂O₆, LaLuO₃ and a bismuth borate.", "electronic_dielectric_constant": 4.3, "static_dielectric_constant": 16.6, "mean_born_charges_e": {"In": 3.3, "O": -2.11, "Sn": 4.02, "Zn": 2.18}}, "run_times": ["r²SCAN+rVV10 relaxation, perturbation theory with a field and Allen–Feldman sums in our DFT code (97 atoms): 601 s on 16 vCPUs (AMD EPYC)."]}